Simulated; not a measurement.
{"formula": "C8H36N4O16P4", "space_group": "P-1", "property": "refractive index and optical absorption", "method": {"name": "r²SCAN+rVV10 by independent particles, moved to HSE06's gap, without excitons, local fields, phonons or spin–orbit coupling", "program": "dft", "known_error": "In our tests on three crystals of molecules or rare-gas atoms the refractive index was 6 to 9% too high, partly because their relaxed cells are denser than the measured ones."}, "notes": ["The onsets rest on HSE06's gap, which is too narrow in such crystals, and leave out excitons, which lower a real edge and so take back much of that error, or reverse it. In our two tests, that gap lay 0.3 and 0.4 eV above the measured edge of absorption.", "The remaining notes are on the crystal's structure and ground state.", "In a crystal of molecules, the gap in r²SCAN+rVV10 was typically 35 to 45% narrower than by G₀W₀ in our tests."], "structure": {"cell": {"a": 5.657, "b": 9.749, "c": 11.252, "alpha": 113.44, "beta": 95.22, "gamma": 92.23}, "sites": [["C", "2i", 0.064, 0.0727, 0.4164], ["C", "2i", 0.1034, 0.0684, 0.6349], ["C", "2i", 0.251, 0.7609, 0.0263], ["C", "2i", 0.2533, 0.6909, 0.8783], ["H", "2i", -0.0143, 0.6242, 0.7137], ["H", "2i", 0.0156, 0.1439, 0.3656], ["H", "2i", 0.0869, 0.2367, 0.1527], ["H", "2i", 0.0845, 0.1364, 0.7366], ["H", "2i", 0.1032, 0.4076, 0.1623], ["H", "2i", 0.129, 0.8082, 0.4332], ["H", "2i", 0.16, 0.2575, 0.5957], ["H", "2i", 0.1443, 0.6884, 0.0576], ["H", "2i", 0.1785, 0.8704, 0.0575], ["H", "2i", 0.2417, 0.4666, 0.5239], ["H", "2i", 0.2489, 0.0473, 0.4057], ["H", "2i", 0.2889, 0.0428, 0.6272], ["H", "2i", 0.2777, 0.4385, 0.9784], ["H", "2i", 0.2903, 0.03, 0.9524], ["H", "2i", 0.3665, 0.3857, 0.4001], ["H", "2i", 0.4072, 0.7719, 0.5419], ["H", "2i", 0.4319, 0.7768, 0.075], ["H", "2i", 0.4661, 0.6927, 0.3995], ["P", "2i", 0.3735, 0.5055, 0.8242], ["P", "2i", 0.4166, 0.8191, 0.8233], ["O", "2i", 0.2246, 0.4368, 0.4301], ["O", "2i", 0.2177, 0.4167, 0.8842], ["O", "2i", 0.2571, 0.9564, 0.8576], ["O", "2i", 0.3182, 0.4291, 0.6783], ["O", "2i", 0.3413, 0.1348, 0.0975], ["O", "2i", 0.3684, 0.4744, 0.1206], ["O", "2i", 0.4066, 0.7852, 0.4592], ["O", "2i", 0.4091, 0.7435, 0.6781], ["N", "2i", 0.0022, 0.666, 0.8147], ["N", "2i", 0.0475, 0.159, 0.5579]], "relaxed_in": "r²SCAN+rVV10", "starting_structure": "a measured one from the Crystallography Open Database"}, "values": {"refractive_index_at_long_wavelengths": 1.56, "electronic_permittivity": 2.43, "refractive_index_at_589_nm": 1.57, "refractive_index_at_589_nm_by_polarisation": {"at 19° from b": 1.55, "at 24° from a": 1.57, "at 33° from c": 1.59}, "birefringence_at_long_wavelengths": 0.044, "birefringence_at_589_nm": 0.045, "abbe_number": 75, "onset_of_direct_absorption_at_1_per_μm_eV": 7.68, "onset_above_band_gap_eV": 0.4, "onset_of_direct_absorption_at_10_per_μm_eV": 8.42, "direct_absorption_at_589_nm_per_μm": 0, "efficiency_of_an_ideal_solar_cell_0.5_μm_thick_by_direct_absorption_percent": 0.0}, "ground_state": {"method": "r²SCAN+rVV10", "program": "dft", "energy_above_hull_meV_per_atom": 101, "magnetic_order": "none"}, "notes_on_the_results": {"notes": ["Every transition is moved up by 1.14 eV, which makes the least direct gap 7.28 eV, as in HSE06. That is also its band gap.", "The transition across r²SCAN+rVV10's least direct gap, at Γ, is forbidden or nearly so: its Kane energy 2|p|²/m is under 0.01 eV. The first transition at that point whose mean Kane energy is 1 eV or more lies 1.04 eV higher.", "Direct absorption that is under 1 per μm, but can still matter in a thick piece, begins at the least direct gap of 7.28 eV.", "Some polarisation reaches 1 per μm at 7.62 eV, and at 7.94 eV all of them do, a spread of 0.32 eV. The first polarisation lies at 8° from b and the last at 41° from c, 85° apart."]}, "run_times": {"this_property": ["HSE06 single point with band energies (68 atoms, 12 k-points, bands at 5 k-points): 48 s on 32 vCPUs (Intel Xeon).", "r²SCAN+rVV10 single point with independent-particle optics (68 atoms, 36 k-points, 18-point k-mesh for the optics, 259 bands, k·p interpolation between the k-points): 41 s on 16 vCPUs (AMD EPYC).", "r²SCAN+rVV10 single point with independent-particle optics (68 atoms, 36 k-points, 1 k-point for the optics, 111 empty bands): 35 s on 16 vCPUs (AMD EPYC).", "Together these used 46 vCPU-minutes."]}}